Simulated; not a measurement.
{"what": "The least recoil energy that knocks O off a surface, as in sputtering and in the ion step of plasma atomic layer etching", "surface": "fluorinated anatase TiO₂(101), with 5.2 terminal F and 5.2 bridging F per nm²", "kick": "It's given to the O atom, along the outward normal.", "series": "Other records change the material, its ending, the modifier, its coverage, the kicked atoms or the angle.", "method": "Born–Oppenheimer molecular dynamics in plane-wave PAW DFT, with r²SCAN in VASP, a cutoff of 400 eV and no dipole correction. It has Γ alone, Gaussian smearing of 0.08 eV, whose free energy it follows, and the PAW files F, O and Ti_pv.", "search": "The kicked atoms are given one common velocity, and the rest start still, at 0 K. Velocity Verlet moves them on VASP's forces, with no thermostat and a time step that keeps each move under about 0.1 Å. As bonds stretch, the electrons are solved again from spin-polarised starts, and a lower state is taken. A trial near the threshold then goes back to about where that state became the lower. The energy that it still gains is added to the outward motion of the kicked atoms and their ligands. A trial ends once the leading atom has turned back, or has come clear, with whatever it carries, by 2.5 Å more than the covalent radii's sum and at least 4 Å, or by 0.8 Å less once it's over the whole slab and pulled by under 0.2 eV/Å. One that does neither in 1.6 ps or 700 steps, or that nears the slab's next image, counts as not leaving. One that is clear counts as leaving if it has energy to spare. That is its kinetic energy along the normal, less the binding that remains and the numerical drift of the total energy, of which a hot molecule, or one with atoms that weren't kicked, is charged only its rise's share. The binding comes from the slab and the fragment calculated apart, each neutral and as it stands. Kicks are tried until one that takes it off and one that doesn't lie within 6%. That assumes that a stronger kick never does less, which can fail where the atom runs into others or can take them with it. Where that seemed likely, a weaker kick was tried too.", "limits": "This is one site and one direction, and counts only the first flight. What leaves is taken to be neutral, and the electrons stay in their lowest state that was found. Their total spin is free to change, which a real flight may be too quick for, and would then cost more. There are no vibrations, which would spread the threshold, and no spin–orbit coupling, which would lower it for a heavy open-shell atom. It isn't the ion energy at which sputtering begins, since an ion passes on only part of its energy, and that has to be turned outwards.", "check_against_measurements": "Three thresholds in r²SCAN were checked against electron-beam damage. A threshold's largest part is the energy to free an atom, which was checked by 24 elements' cohesive energies, without zero-point or spin–orbit terms. In r²SCAN those are a mean of 0.36 eV (6%) off, and the differences between elements 0.51 eV (25%), of which 94% have the right sign. The three thresholds meet the marks that were set beforehand, and those differences miss theirs, of 20%. Neither check has a surface of this sort, so it's unchecked.", "slab": "Ti₄₈F₂₄O₈₄, over 116 Å². The slab was cut from the bulk crystal, with 4 corrugated layers, of which the lowest is held. Some of the top layer's O were each exchanged for two F, at places that were sought with the learned potential PET-MAD and ranked in r²SCAN+rVV10. Its back has the same ending, which is held too. Its lattice is r²SCAN+rVV10's, from our DFT code. Its free atoms were relaxed in r²SCAN in VASP, to a largest force of 0.04 eV/Å.", "threshold_in_r²SCAN": {"eV": 11.3, "between_eV": [11.03, 11.64], "found": "as the middle of those two kicks, to within 2.7%", "the_O_leaves_just_above_it_as": "O", "ratio_to_the_frozen_removal_energy": 1.32}, "the_kicked_atoms": {"about": "In r²SCAN, before the kick. Bonds are judged by distance, up to 1.25 times the covalent radii's sum, but none is counted between a compound's cations, and only one for an H on a non-metal. Bader's charges scatter by about 0.1 e between like atoms.", "kicked_mass_Da": 16.0, "depth_of_the_O_under_the_highest_atom_Å": 1.99, "bonds_to_the_rest_Å": {"O–Ti": [1.93, 1.94, 2.02]}, "Bader_charges_e": {"the_kicked_O": -1.14, "mean_of_the_atoms_that_hold_it": {"Ti": 2.33}}, "the_slab's_gap_on_these_k_points_eV": 2.89}, "frozen_removal_energy": {"about": "The energy to take the kicked atoms far away with every atom frozen, theirs and the slab's, as single points on the r²SCAN structure. The slab and the free atoms are each neutral, and each the lowest that a few starting spins led to. The other methods start from r²SCAN's electronic states, and only rVV10 has long-range dispersion. Nothing relaxes, so it's more than a desorption energy.", "eV": {"r²SCAN": 8.56, "r²SCAN+rVV10": 8.68, "PBEsol": 8.89, "RPBE": 7.8, "HSE06": 8.23}, "the_methods": "agree that it costs energy", "spread_eV": 1.09, "spread_%_of_r²SCAN's": 12.7, "moments_in_r²SCAN_μB": {"free O": 2, "the slab that is left": 0.0}}, "trials_in_r²SCAN": [{"kick_eV": 11.03, "outcome": "the O turned back", "after_fs": 75, "steps_calculated": 48, "highest_rise_Å": 2.98, "gained_by_changes_of_spin_state_eV": 0.06, "drift_of_the_total_energy_%_of_the_kick": 0.0}, {"kick_eV": 11.64, "outcome": "O leaves", "after_fs": 100, "steps_calculated": 57, "highest_rise_Å": 4.23, "kinetic_energy_along_the_normal_eV": 0.21, "binding_that_remains_eV": 0.08, "spare_eV": 0.15, "gained_by_changes_of_spin_state_eV": 0.07, "drift_of_the_total_energy_%_of_the_kick": -0.1}, {"kick_eV": 12.28, "outcome": "O leaves", "after_fs": 67, "steps_calculated": 52, "highest_rise_Å": 4.17, "kinetic_energy_along_the_normal_eV": 1.27, "binding_that_remains_eV": 0.11, "spare_eV": 1.09, "gained_by_changes_of_spin_state_eV": 0.12, "drift_of_the_total_energy_%_of_the_kick": 0.6}], "the_slowest_flight_that_left": {"about": "In r²SCAN, after the kick of 11.64 eV. The rise, the kinetic energy and the pull are along the normal, for the centre of mass of the kicked atoms with any ligands that hung on them, less any that have broken away. Their moment is that within the PAW spheres, which hold only part of it.", "columns": ["fs", "rise_Å", "kinetic_energy_eV", "the_cell's_potential_energy_eV", "pull_back_eV_per_Å", "moment_μB"], "rows": [[4.6, 0.54, 10.75, 0.9, 3.36, 0.0], [9.59, 1.07, 8.01, 3.52, 6.76, 0.0], [14.62, 1.51, 4.7, 6.32, 7.89, 0.0], [22.68, 2.04, 2.88, 7.54, 2.57, 0.99], [32.88, 2.57, 1.7, 8.39, 1.9, 1.23], [43.87, 3.0, 1.01, 9.23, 1.32, 1.33], [61.01, 3.5, 0.48, 10.06, 0.85, 1.38], [88.01, 4.03, 0.24, 10.13, 0.21, 1.55]], "hardest_pull_eV_per_Å": 7.95, "at_a_rise_of_Å": 1.42, "as_O_comes_clear": {"angle_from_the_normal_deg": 18, "kinetic_energy_of_its_sideways_motion_eV": 0.02, "kinetic_energy_of_the_slab_eV": 1.18, "largest_move_of_an_atom_of_the_slab_Å": 1.03}}, "least_energy_of_a_particle_that_could_give_the_kick": {"about": "By the kinematics of one elastic head-on collision, from the r²SCAN threshold. They hold only for one direct hit from behind the atom, as by an electron that has crossed a thin foil, and aren't thresholds for a plasma's ions.", "an_ion_eV": {"He": 17.7, "Ne": 11.5, "Ar": 13.9, "Kr": 21.1, "Xe": 29.3}, "an_electron_keV": 76.9}, "tests_of_the_method": {"The frozen removal energy in r²SCAN on a shifted 2×2 mesh": {"eV": 8.5, "difference_eV": -0.06, "difference_%": -0.7}}, "structure": {"about": "In Å, with atoms counted from 0.", "cell": [[11.325, 0.0, 0.0], [0.0, 10.247, 0.0], [0.0, 0.0, 29.0]], "symbols": ["F", "F", "F", "F", "F", "F", "F", "F", "F", "F", "F", "F", "Ti", "Ti", "Ti", "Ti", "Ti", "Ti", "O", "O", "O", "O", "O", "O", "O", "O", "O", "O", "O", "O", "Ti", "Ti", "Ti", "Ti", "Ti", "Ti", "O", "O", "O", "O", "O", "O", "O", "O", "O", "O", "O", "O", "Ti", "Ti", "Ti", "Ti", "Ti", "Ti", "O", "O", "O", "O", "O", "O", "O", "O", "O", "O", "O", "O", "Ti", "Ti", "Ti", "Ti", "Ti", "Ti", "O", "O", "O", "O", "O", "O", "O", "O", "O", "O", "O", "O", "Ti", "Ti", "Ti", "Ti", "Ti", "Ti", "O", "O", "O", "O", "O", "O", "O", "O", "O", "O", "O", "O", "Ti", "Ti", "Ti", "Ti", "Ti", "Ti", "O", "O", "O", "O", "O", "O", "O", "O", "O", "O", "O", "O", "Ti", "Ti", "Ti", "Ti", "Ti", "Ti", "O", "O", "O", "O", "O", "O", "O", "O", "O", "O", "O", "O", "Ti", "Ti", "Ti", "Ti", "Ti", "Ti", "F", "F", "F", "F", "F", "F", "F", "F", "F", "F", "F", "F"], "positions": [[11.314, 3.545, 2.0], [5.65, 8.667, 2.001], [9.429, 8.669, 2.001], [7.538, 3.544, 2.002], [3.767, 3.546, 2.002], [1.879, 8.669, 2.002], [11.317, 1.224, 3.089], [1.877, 6.347, 3.089], [9.429, 6.348, 3.089], [3.764, 1.224, 3.089], [5.652, 6.347, 3.089], [7.542, 1.224, 3.09], [11.317, 3.127, 3.695], [9.428, 8.251, 3.696], [5.652, 8.25, 3.696], [3.766, 3.128, 3.697], [7.542, 3.128, 3.697], [1.878, 8.25, 3.698], [1.878, 3.411, 3.979], [7.541, 8.535, 3.98], [9.428, 3.411, 3.98], [11.316, 8.536, 3.98], [5.653, 3.412, 3.982], [3.765, 8.535, 3.982], [5.653, 10.044, 4.493], [7.541, 4.922, 4.494], [11.316, 4.92, 4.494], [9.428, 10.045, 4.494], [3.765, 4.921, 4.495], [1.878, 10.044, 4.495], [3.766, 0.142, 4.724], [7.541, 0.141, 4.724], [11.317, 0.142, 4.724], [9.43, 5.266, 4.725], [5.654, 5.265, 4.725], [1.879, 5.265, 4.725], [3.767, 1.957, 5.402], [1.879, 7.081, 5.402], [11.316, 1.958, 5.403], [5.655, 7.081, 5.403], [9.43, 7.081, 5.403], [7.542, 1.957, 5.403], [11.318, 10.055, 6.586], [7.536, 10.055, 6.586], [3.771, 10.055, 6.586], [9.433, 4.931, 6.586], [1.873, 4.931, 6.586], [5.656, 4.932, 6.587], [11.318, 1.681, 7.28], [7.542, 1.681, 7.279], [3.766, 1.682, 7.279], [5.655, 6.805, 7.28], [9.429, 6.806, 7.28], [1.88, 6.805, 7.28], [5.654, 2.041, 7.47], [3.766, 7.159, 7.476], [11.317, 7.165, 7.47], [7.543, 7.16, 7.475], [9.429, 2.035, 7.477], [1.88, 2.036, 7.475], [1.881, 8.64, 8.062], [3.766, 3.516, 8.064], [7.544, 3.516, 8.062], [11.317, 3.513, 8.061], [9.429, 8.64, 8.064], [5.654, 8.636, 8.061], [3.766, 8.998, 8.254], [11.318, 8.997, 8.254], [7.541, 8.998, 8.256], [5.656, 3.873, 8.255], [9.429, 3.874, 8.255], [1.879, 3.873, 8.256], [7.532, 0.605, 8.937], [5.658, 5.73, 8.939], [3.774, 0.606, 8.937], [1.87, 5.729, 8.937], [9.436, 5.73, 8.937], [11.32, 0.606, 8.939], [7.536, 8.697, 10.146], [5.657, 3.573, 10.144], [9.434, 3.574, 10.145], [11.32, 8.696, 10.144], [3.771, 8.698, 10.145], [1.873, 3.573, 10.146], [5.655, 5.422, 10.822], [9.43, 5.424, 10.822], [1.879, 5.422, 10.822], [11.318, 0.298, 10.821], [7.542, 0.299, 10.821], [3.767, 0.3, 10.821], [1.88, 0.655, 11.03], [9.429, 0.655, 11.027], [7.543, 5.779, 11.03], [11.317, 5.779, 11.026], [3.767, 5.779, 11.027], [5.654, 0.656, 11.026], [5.654, 7.262, 11.608], [9.429, 7.266, 11.601], [11.317, 2.138, 11.608], [7.543, 2.141, 11.601], [3.767, 2.142, 11.601], [1.88, 7.265, 11.601], [5.655, 2.48, 11.815], [9.429, 2.484, 11.815], [1.879, 2.483, 11.818], [3.767, 7.608, 11.814], [11.318, 7.604, 11.815], [7.542, 7.607, 11.817], [1.873, 4.368, 12.492], [5.656, 4.361, 12.49], [9.434, 4.369, 12.492], [3.771, 9.493, 12.491], [11.318, 9.485, 12.49], [7.535, 9.492, 12.492], [9.423, 2.212, 13.689], [1.884, 2.212, 13.691], [11.319, 7.325, 13.691], [7.547, 7.336, 13.691], [5.655, 2.201, 13.691], [3.76, 7.336, 13.689], [5.655, 4.04, 14.334], [1.878, 4.05, 14.338], [9.429, 4.049, 14.337], [7.54, 9.175, 14.337], [11.318, 9.164, 14.334], [3.766, 9.173, 14.337], [5.653, 9.521, 14.584], [3.765, 4.373, 14.599], [9.427, 9.497, 14.599], [11.316, 4.398, 14.584], [7.545, 4.375, 14.599], [1.882, 9.499, 14.599], [3.761, 0.772, 15.145], [1.886, 5.897, 15.14], [7.548, 0.773, 15.14], [11.317, 0.771, 15.085], [9.424, 5.896, 15.145], [5.655, 5.896, 15.084], [5.653, 1.053, 15.433], [3.773, 6.174, 15.42], [11.316, 6.177, 15.433], [1.87, 1.052, 15.423], [9.436, 1.05, 15.421], [7.533, 6.176, 15.423], [11.321, 8.08, 16.003], [1.837, 2.956, 15.999], [3.812, 8.078, 15.996], [5.658, 2.956, 16.003], [9.475, 2.954, 15.997], [7.5, 8.08, 15.999], [5.662, 0.611, 17.134], [3.832, 5.735, 17.121], [11.325, 5.734, 17.134], [9.494, 0.611, 17.122], [1.82, 0.612, 17.125], [7.482, 5.737, 17.124]], "held_atoms": [0, 1, 2, 3, 4, 5, 6, 7, 8, 9, 10, 11, 12, 13, 14, 15, 16, 17, 18, 19, 20, 21, 22, 23, 24, 25, 26, 27, 28, 29, 30, 31, 32, 33, 34, 35, 36, 37, 38, 39, 40, 41], "kicked_atoms": [132], "direction_of_the_kick": [0, 0, 1], "moves_of_over_0.2_Å_by_the_end_of_the_trial_at_11.64_eV": {"O 126": [-0.11, 0.13, 0.29], "O 131": [0.15, 0.17, 0.31], "O 132": [-0.17, 0.26, 4.23], "O 134": [0.03, 0.15, -0.22], "O 135": [0.0, 0.16, -0.16], "Ti 138": [0.38, 0.1, 0.51], "Ti 141": [-0.35, 0.09, 0.54], "F 145": [0.13, 0.04, 0.29], "F 147": [-0.12, 0.03, 0.28], "F 150": [0.95, -0.03, 0.38], "F 154": [-0.92, -0.05, 0.4]}}, "run_times": ["r²SCAN relaxation in VASP (156 atoms): 2,081 s on 32 vCPUs (Intel Xeon).", "single point in VASP (r²SCAN), 6 runs (155 to 156 atoms): 165 to 4,310 s each on 32 vCPUs (AMD EPYC, Intel Xeon).", "single points of a free atom or molecule in VASP, in several spin states (r²SCAN) (1 atoms): 37 s on 16 vCPUs (AMD EPYC).", "a leg of a r²SCAN trajectory in VASP, 14 runs (156 atoms): 2,937 to 12,239 s each on 32 vCPUs (AMD EPYC, Intel Xeon).", "single points in VASP (r²SCAN, r²SCAN+rVV10, PBEsol, RPBE), 2 runs (155 to 156 atoms): 282 to 546 s each on 32 vCPUs (AMD EPYC, Intel Xeon).", "single points of a free atom or molecule in VASP, in several spin states (r²SCAN, r²SCAN+rVV10, PBEsol, RPBE) (1 atoms): 45 s on 16 vCPUs (AMD EPYC).", "r²SCAN single point in VASP, with Bader's charges by critic2 (156 atoms): 208 s on 32 vCPUs (AMD EPYC).", "single points in VASP (r²SCAN, HSE06), 2 runs (155 to 156 atoms): 1,878 to 2,645 s each on 32 vCPUs (AMD EPYC, Intel Xeon).", "single points of a free atom or molecule in VASP, in several spin states (r²SCAN, HSE06) (1 atoms): 55 s on 16 vCPUs (AMD EPYC)."]}